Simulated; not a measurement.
{"formula": "BiFeTaO6", "space_group": "P4_2nm", "property": "plasma frequency and Fermi velocity", "method": {"name": "r²SCAN+U (U = 2.5 eV on Fe)", "program": "The DFT code and BoltzTraP2 26.3.1", "known_error": "In our tests on 28 metals, its plasma frequencies missed the measured ones by 13% in the median and were mostly too high, most of all in the magnets Fe and FeSn, at 1.7 and 2.6 times the measured."}, "notes": ["BoltzTraP2 interpolated the bands from 2633 irreducible k-points. The sums over the Fermi surface are at 300 K, without spin–orbit coupling, averaged over magnetic domains. The plasma frequency is Drude's, unscreened. All electrons are taken to have one mean free path λ, which isn't calculated. Correlations that make electrons heavier are left out.", "These figures depend on the U, and this method can leave a real Mott insulator metallic.", "These are the figures of the magnetic order that is given, and can change much with that order.", "The remaining notes are on the crystal's structure and ground state.", "r²SCAN+U can choose the wrong magnetic order, or give one to a crystal that really has none."], "caution": "Some of these results are doubtful; see the notes after them.", "structure": {"cell": {"a": 4.801, "c": 9.684}, "sites": [["Bi", "2a", 0, 0, 0], ["Fe", "2a", 0, 0, 0.3277], ["Ta", "2a", 0, 0, 0.6677], ["O", "4c", 0.1769, 0.1769, 0.4976], ["O", "4c", 0.203, 0.203, 0.8097], ["O", "4c", 0.2055, 0.2055, 0.1755]], "relaxed_in": "r²SCAN+U (U = 2.5 eV on Fe)", "starting_structure": "a calculated one from the Alexandria database"}, "values": {"plasma_frequency_eV": 0.56, "rms_fermi_velocity_1e5_m_per_s": 2.0, "resistivity_times_mean_free_path_1e-16_ohm_m2": 343, "lowest_plasma_frequency_eV": 0.27, "highest_plasma_frequency_eV": 0.66, "resistivity_times_mean_free_path_along_best_axis_1e-16_ohm_m2": 255, "resistivity_times_mean_free_path_along_worst_axis_1e-16_ohm_m2": null}, "ground_state": {"method": "r²SCAN+U", "program": "dft", "energy_above_hull_meV_per_atom": 107, "magnetic_order": "antiferromagnetic"}, "notes_on_the_results": {"notes": ["The plasma frequency is 0.66 eV in the ab plane and 0.27 along c, with a root mean square of 0.56. On their own k-mesh, these sums have 0.037 states per eV and atom at the Fermi level.", "The resistivity times λ is 255 × 10⁻¹⁶ Ω m² in the ab plane and 1100 along c, with a harmonic mean of 343. A product of over 999 isn't given as a value, since it is only rough, and the k-mesh's noise can make it far too low.", "In this method it has few carriers, whose number rests on a slight overlap of the bands, so these figures are only rough.", "The remaining notes are on the crystal's structure and ground state.", "The crystal comes out as a metal with its U, which suits insulators: a U favours moments, and an order of charges or orbitals that would open a gap can be missed."]}, "run_times": {"this_property": ["r²SCAN+U single point with band energies, 18 runs (36 atoms, 192 k-points, spin-polarised): from 2.3 min (bands at 53 k-points) to 11 min (bands at 330 k-points) on 16 vCPUs (AMD EPYC), summing to 1.8 h.", "BoltzTraP2, band interpolation and Boltzmann transport, 5 runs (36 atoms, 8 bands): from 3 s (53 irreducible k-points) to 43 s (2,633 irreducible k-points) on 4 vCPUs (AMD EPYC), summing to 61 s.", "Together these used 29 vCPU-hours."]}}